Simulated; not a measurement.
{"formula": "Sr2Au3Ga6", "space_group": "P-62m", "property": "electric field gradients and quadrupole couplings", "method": {"name": "r²SCAN", "program": "dft", "known_error": "These runs use's own PAW data, which differ from the ground state's."}, "notes": ["The gradients are for atoms at rest. Vzz is the tensor's principal value of largest size. A coupling is the size of eQVzz/h, for the isotope's tabulated quadrupole moment Q (Stone, IAEA, INDC(NDS)-0833, 2021). A site's number counts its element's sites in the structure's order.", "Spin–orbit coupling is left out, which can move the gradients at and beside Au. In our tests it moved some heavy elements' by next to nothing, and Bi's in Bi₂Se₃ by over half."], "caution": "Some of these results are doubtful; see the notes after them.", "values": {"sites": {"Sr": {"Vzz_1e21_V_per_m2": -1.58, "asymmetry": 0.0, "isotope": "87Sr", "quadrupole_coupling_size_MHz": 11.6, "highest_NQR_line_MHz": 1.94}, "Au": {"Vzz_1e21_V_per_m2": -10.9, "asymmetry": 0.5, "Vzz_axis": "at right angles to c (towards a neighbouring Ga)", "isotope": "197Au", "quadrupole_coupling_size_MHz": 144, "highest_NQR_line_MHz": 75.2}, "Ga1": {"Vzz_1e21_V_per_m2": -5.16, "asymmetry": 0.38, "isotope": "69Ga", "quadrupole_coupling_size_MHz": 21.3, "highest_NQR_line_MHz": 10.9}, "Ga2": {"Vzz_1e21_V_per_m2": 8.63, "asymmetry": 0.15, "isotope": "69Ga", "quadrupole_coupling_size_MHz": 35.7, "highest_NQR_line_MHz": 17.9}}}, "structure": {"cell": {"a": 7.919, "c": 4.321}, "sites": [["Sr", "2c", "1/3", "2/3", 0], ["Au", "3g", 0.3665, 0, 0.5], ["Ga", "3f", 0.1871, 0, 0], ["Ga", "3g", 0.694, 0, 0.5]], "relaxed_in": "r²SCAN", "starting_structure": "a calculated one from the Alexandria database"}, "ground_state": {"method": "r²SCAN", "program": "dft", "energy_above_hull_meV_per_atom": 33, "magnetic_order": "none"}, "notes_on_the_results": {"notes": ["By Löwdin's projections in the DFT code, Au's d orbitals hold 9.56 electrons, and dxy + dx²−y² − (dxz + dyz)/2 − dz² is +0.01, with z along the axis of Vzz. These counts move charge from anions to cations, so they compare only between sites with like neighbours, and to about 0.03 electron. A positive imbalance makes Vzz more positive, but uneven p orbitals, which aren't counted, often outweigh it.", "The gradient at Au is less sure than the known error says. Those of linear gold(I) were 11 to 38% too small, and those of square-planar gold(III) up to 1.9 mm/s off, most of all where the measured one is near zero.", "At Sr, Ga1 and Ga2, a coarser mesh of k-points may change the gradient by up to a quarter, or by 0.04 × 10²¹ V/m² where it is small."]}, "run_times": {"this_property": ["r²SCAN single point with electric field gradients (11 atoms, 960 k-points): 35 s on 4 vCPUs (Intel Xeon).", "r²SCAN single point with electric field gradients on a coarser k-mesh as a check (11 atoms, 588 k-points): 45 s on 4 vCPUs (Intel Xeon).", "r²SCAN single point (11 atoms, 539 k-points): 55 s on 4 vCPUs (AMD EPYC).", "Together these used 9.0 vCPU-minutes."]}}